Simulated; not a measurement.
{"material": "amorphous Ge₃₆Se₆₄", "nominal_atomic_percent": {"Ge": 36.0, "Se": 64.0}, "how_its_cells_were_made": "A learned potential (a NEP) cooled 6 melts of about 100 atoms (starting temperature 1200 K) at 0.7 K/ps, under 0.3 GPa, and another, PET-MAD, annealed them. VASP, in r²SCAN+rVV10 without spin, then relaxed each glass's atoms and volume at 0 K. The melts were cooled under a load, which was chosen to bring six trial glasses near their measured densities. So fast a quench leaves more disorder than a real glass has, and the composition may really crystallise or unmix.", "cell": "Number 5 of 6. One cell's values scatter about the glass's.", "atoms_in_the_cell": {"Ge": 36, "Se": 64}, "structure": {"method": "A learned potential's quench, last relaxed in r²SCAN+rVV10 by our DFT code.", "cubic_cell_side_angstrom": 14.515, "positions_angstrom": {"Ge": [[8.47, 3.09, 5.59], [7.01, 5.46, 3.02], [12.79, 4.27, 13.91], [5.36, 8.88, 2.05], [0.37, 10.47, 12.5], [13.88, 1.51, 13.37], [3.26, 4.35, 1.82], [11.13, 5.09, 12.29], [6.63, 11.79, 10.52], [10.75, 8.37, 1.89], [11.22, 14.42, 6.14], [5.75, 2.88, 0.62], [8.44, 9.73, 9.11], [12.34, 10.43, 4.11], [1.85, 8.37, 9.91], [2.04, 0.1, 6.98], [13.65, 7.5, 11.15], [2.92, 12.29, 9.68], [10.19, 8.34, 6.03], [1.99, 6.18, 7.08], [4.96, 0.14, 12.26], [2.05, 3.16, 8.9], [11.03, 10.05, 11.64], [13.33, 6.76, 5.15], [2.96, 10.25, 0.64], [6.39, 12.94, 1.42], [1.41, 12.73, 13.02], [3.88, 3.24, 7.31], [7.88, 0.13, 4.78], [13.87, 13.7, 4.85], [5.39, 3.38, 10.54], [8.45, 10.35, 3.69], [11.81, 13.61, 12.0], [8.15, 4.49, 12.73], [0.32, 5.0, 2.42], [9.69, 12.75, 13.89]], "Se": [[11.58, 6.57, 6.75], [13.33, 6.04, 0.87], [5.12, 12.8, 9.01], [8.76, 13.59, 1.35], [10.33, 8.58, 9.92], [5.03, 0.68, 0.36], [12.07, 12.92, 14.25], [13.06, 13.14, 7.0], [0.82, 7.83, 5.82], [9.27, 7.84, 3.87], [9.45, 6.44, 13.28], [3.45, 7.62, 8.34], [14.14, 8.79, 9.2], [8.04, 3.13, 0.16], [12.17, 2.2, 0.38], [5.77, 4.17, 8.33], [6.12, 13.4, 3.86], [0.57, 1.39, 8.31], [7.4, 5.16, 5.45], [10.69, 10.9, 2.45], [5.2, 3.41, 2.97], [2.85, 10.26, 11.07], [2.26, 6.36, 2.59], [9.76, 3.37, 11.4], [3.23, 4.77, 5.62], [12.32, 11.75, 10.59], [12.21, 0.71, 4.14], [13.57, 4.56, 4.4], [8.09, 8.49, 7.09], [10.74, 1.42, 7.9], [6.5, 9.41, 10.42], [14.26, 11.68, 3.66], [6.24, 5.34, 11.66], [4.31, 4.57, 14.23], [0.76, 9.61, 0.27], [11.52, 10.32, 6.31], [6.72, 1.58, 11.15], [3.4, 12.4, 14.3], [8.81, 1.94, 3.51], [3.04, 3.19, 11.06], [4.23, 0.97, 6.72], [9.43, 12.99, 5.51], [1.5, 0.12, 4.68], [1.38, 7.0, 11.8], [1.36, 2.93, 1.94], [0.26, 3.63, 12.78], [0.8, 0.03, 14.48], [0.55, 5.0, 8.51], [9.54, 14.2, 12.03], [12.32, 5.72, 10.35], [12.42, 8.55, 12.92], [7.45, 9.87, 1.47], [13.02, 8.27, 3.24], [5.41, 7.23, 3.72], [6.51, 12.66, 12.66], [1.95, 12.26, 7.49], [1.86, 13.92, 10.97], [3.72, 10.37, 2.9], [10.55, 3.44, 6.77], [9.28, 10.47, 13.19], [8.65, 12.06, 9.24], [13.1, 0.89, 11.23], [4.45, 8.53, 14.4], [7.29, 1.38, 6.71]]}}, "density": {"method": "The volume that VASP's r²SCAN+rVV10 gave after the learned potential's quench.", "known_error": "It was about 4% under the measured density in 32 chalcogenide glasses and films.", "g_per_cm3": 4.16}, "thermal_conductivity": {"method": "Calculated by the harmonic theory of Allen and Feldman, in r²SCAN+rVV10 without spin, by our plane-wave PAW DFT code. That relaxed the cell's atoms again at its volume, to 0.003 eV/Å, and found its force constants by perturbation theory, at 300 eV and Γ. They were interpolated to 4×4×4 wavevectors, with the long-ranged forces of the Born charges. A mode's diffusivity sums its couplings to the others by the heat flux, and we gave that sum's delta function a Gaussian's standard deviation of 0.42 meV, which is four spacings of the lower half of the modes. The modes have Bose–Einstein statistics, and the structure is frozen at every temperature. Anharmonicity, the long free paths of sound waves, any electrons' heat and a film's interfaces are left out.", "known_error": "It usually reads low, and it failed its check on changes. For about 35 chalcogenide glasses and films at room temperature, it gave a median of about 0.75 of the measured value, and 0.6 to 1.15 for eight in ten. Most bulk selenides read about 0.7, as did Ge₂Sb₂Te₅, the best-measured film, while one laboratory's films and two Te-rich glasses mostly read high. It followed the changes among bulk Ge–Ga–Se glasses, but among like tellurides it did worse than assuming none. Other temperatures are unchecked, and many such glasses soften or crystallise below 600 K.", "at_300_k_w_per_m_k": 0.163, "along_x_y_and_z_at_300_k_w_per_m_k": [0.201, 0.169, 0.119], "by_temperature_w_per_m_k": {"100 K": 0.142, "150 K": 0.153, "200 K": 0.159, "250 K": 0.161, "300 K": 0.163, "400 K": 0.165, "500 K": 0.165, "600 K": 0.166}}, "dielectric_response": {"method": "Perturbation theory in r²SCAN+rVV10 by our DFT code, on one shifted k-point, with the ions' part from the harmonic modes at Γ. One soft mode can dominate that part in a cell.", "known_error": "These weren't checked against measurements, and defect levels in a quenched cell's gap can inflate them. In 99 chalcogenide cells the electronic constant was a median 6% above that of a method in VASP, and the static one 9%.", "electronic_dielectric_constant": 6.3, "static_dielectric_constant": 9.94, "mean_born_charges_e": {"Ge": 2.25, "Se": -1.27}}, "run_times": ["r²SCAN+rVV10 relaxation, perturbation theory with a field and Allen–Feldman sums in our DFT code (100 atoms): 1,368 s on 16 vCPUs (AMD EPYC)."]}